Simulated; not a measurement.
{"fragment": "H", "formula": "H", "covered_by": "PF3*, 2 in the cell, or 1.7 a nm²", "face": "NiSi₂(111)", "about": "Part of a network of reactions for the thermal atomic layer deposition of NiSi2 on itself. The slab was cut from the crystal at rev-vdW-DF2's lattice (a = 5.437 Å), and is 10.9 Å thick, with its lowest 50% of atoms held and Si outermost. In rev-vdW-DF2 it had the lowest surface energy of 18 endings of 9 low-index faces that aren't polar, each in its smallest cell, at chemical potentials midway between those of the film's equilibria with its two neighbouring solids. In rev-vdW-DF2's tests of this slab with Cl, CO and an adatom, a finer k-mesh than the energies' moved an energy of adsorption by up to 0.02 eV (2.5%), a wider cell (where the site was the same) by 0.009 eV (1.1%), and more held layers by 0.01 eV (1.2%), where the percentages are of those energies' mean size.", "method": "Plane-wave PAW DFT in our DFT code. rev-vdW-DF2 made the structures and vibrations, from starts that learned potentials proposed, and r²SCAN+rVV10, optB88-vdW and RPBE are single points on those structures. optB88-vdW is close kin to rev-vdW-DF2, so their agreement shows little. RPBE has no dispersion, so it binds large fragments too weakly, to the slab and to each other. A star marks what is adsorbed. Energies are electronic, with no zero-point energy unless they say so. PET-MAD ran with D3 dispersion. The slab is Ni36Si72, with its lowest 54 atoms held, in a cell of 1.15 nm² by 27.5 Å, with a dipole correction. Its k-mesh is 2×2 shifted for structures and 3×3 shifted for energies, which are extrapolated from a Gaussian smearing of 0.2 eV. Each energy had a search for lower electronic states. rev-vdW-DF2's also tested for a magnet, and the other methods have spin only where it found one. In a bond or a structure the slab's atoms are marked (s) and the layer's (l), and z is from the slab's highest atom under the layer alone. Atoms count as bonded within 1.22 times the sum of their covalent radii plus 0.1 Å, and hollows of different stacking aren't told apart. Wavenumbers are with the slab held still, so by the reduced mass the stretch of a bond to one of its atoms is too low, by up to about half where that atom is much the lighter. The layer is held still too, so the stretch of a heavy atom's bond to one of its light atoms can be several times too low. The layer's copies are spectators, and whatever the equation names is added to them. Every structure has that same count, which stay whole on the slab but are arranged anew, and its energy is taken against the layer alone, as its own search arranged it, which needn't be the lowest way. What is added can squeeze the spectators into the rest of a small cell, which can cost more than on a wide face at this coverage. Only a metal atom that is added, bare or in a complex, may bond to spectators, and not if one of its ligands is their like. Any other bond to one counts as another species, and so as another step. Whether such a layer would form, or last at a process's temperature, isn't tested here.", "the_layer_alone_in_rev-vdW-DF2": {"copies_by_their_bonds": {"P to 1 Si": 2}}, "known_errors": ["Against 9 binding energies of H, O and small molecules on Ru, Rh and Ir, derived from measurements, the mean absolute error was 0.33 eV (29% of the mean size) in rev-vdW-DF2, 0.49 (43%) in r²SCAN+rVV10, 0.33 (29%) in optB88-vdW and 0.29 (25%) in RPBE. In rev-vdW-DF2, all of them were too strong. RPBE's error is mostly that of NH₃ and two alkanes, which it binds too weakly or not at all. In rev-vdW-DF2, 7 differences between them of over 0.2 eV (0.61 on average) were 25% off, and 100% had the right sign. So rev-vdW-DF2 missed our pass mark (0.2 eV and 25%, with differences under 50% off and 85% right in sign). Trends between faces are barely tested. No measured case had a halogen, a precursor or a large ligand, or was on Mo or a compound.", "That check is of clean faces. Among spectators only two values were checked, water's binding among O on Ru and CO's barrier to burning among O on Rh (with 0.44 of a layer, against the measured 0.5), and the mean absolute error was 0.18 eV (20% of the mean size) in rev-vdW-DF2, 0.33 (37%) in r²SCAN+rVV10, 0.18 (21%) in optB88-vdW and 0.27 (30%) in RPBE. These are too few for a pass.", "A lower arrangement may exist. A fragment that is no step's reactant has seldom had such a start.", "Of 161 random states and tops on covered faces, a search twice as long from another seed found one lower by over 0.1 eV for 29 (18%), by 1.12 eV at most, and only a higher one for 25. It found one for 1 of the 2 that had none.", "In 14 random cases with no spin in the narrower cells, VASP's r²SCAN+rVV10 gave the saddles' heights over their two ends within 0.008 eV of this program's on average (1.0% of their mean size), and 0.04 eV at worst."], "search": "The learned potential PET-MAD relaxed 65 starts, and then 32 changes to the lowest. Some were set aside, as it bonded to a spectator (1 start). Another learned potential relaxed the lowest again. DFT relaxed 5 of the proposed structures.", "reaction": "0.5 H2(g) → H*", "its_energy_eV": {"covered": {"rev-vdW-DF2": -0.31, "r²SCAN+rVV10": -0.45, "optB88-vdW": -0.32, "RPBE": -0.23, "range": "0.22 eV, 67% of their mean size (0.14 eV without RPBE)", "signs": "agree"}, "clean": {"rev-vdW-DF2": -0.28, "r²SCAN+rVV10": -0.42, "optB88-vdW": -0.3, "RPBE": -0.22}}, "rise_from_the_clean_face_eV": {"rev-vdW-DF2": -0.03, "r²SCAN+rVV10": -0.03, "optB88-vdW": -0.02, "RPBE": -0.01, "range": "0.02 eV, of values near zero (0.01 eV without RPBE)", "signs": "too near zero to tell"}, "in_rev-vdW-DF2": {"bonded": "H to 1 Si", "bonded_on_the_clean_face": "H to 1 Si", "bonds_to_the_slab_Å": {"H1–Si(s)": [1.51]}, "bader_charge_e": -0.61, "work_function_eV": {"the_layer_alone": 4.33, "with_it": 4.36}, "wavenumbers_cm-1": "517 528 2013", "to_the_nearest_spectators_Å": ["H1–F(l) 2.98", "H1–F(l) 3.00"], "structure_Å": "H1 0.00 0.00 1.49; Si(s) 0.01 -0.04 -0.01; F(l) -1.97 -1.79 2.83; F(l) -0.60 2.58 2.90"}, "doubts": ["Some of these results are doubtful; see the notes after them."], "notes_on_the_results": {"doubts": ["In rev-vdW-DF2 2 of 5 starts of H* didn't stay as they were. The lowest of those bonded to a spectator, or changed or pushed off one, 0.22 eV below the given state, which may be short-lived."]}, "run_times": ["a search for a fragment's layers with the learned potential PET-MAD (144 atoms): 3,262 s on 16 vCPUs (AMD EPYC).", "anneals by molecular dynamics, and relaxations with a learned potential, and not DFT (116 atoms): 118 s on one shared H100.", "relaxations with a learned potential, and not DFT, 2 runs (116 to 117 atoms): 1 to 2 s each on one shared H100.", "rev-vdW-DF2 relaxation of a slab in our DFT code, 9 runs (116 to 117 atoms): 98 to 282 s each on 16 vCPUs (AMD EPYC, Intel Xeon).", "rev-vdW-DF2 single point on a slab in our DFT code, with a search for lower electronic states, 3 runs (116 to 117 atoms): 38 to 528 s each on 16 vCPUs (AMD EPYC, Intel Xeon).", "a search for a fragment's poses with the learned potential PET-MAD (109 atoms): 85 s on 16 vCPUs (AMD EPYC).", "a search for a fragment's poses among spectators with the learned potential PET-MAD (117 atoms): 281 s on 16 vCPUs (AMD EPYC).", "r²SCAN+rVV10 single point on a slab in our DFT code, with a search for lower electronic states, 2 runs (116 to 117 atoms): 186 to 237 s each on 16 vCPUs (AMD EPYC).", "optB88-vdW single point on a slab in our DFT code, with a search for lower electronic states, 2 runs (116 to 117 atoms): 69 to 80 s each on 16 vCPUs (AMD EPYC).", "RPBE single point on a slab in our DFT code, with a search for lower electronic states, 2 runs (116 to 117 atoms): 41 to 62 s each on 16 vCPUs (AMD EPYC).", "rev-vdW-DF2 force constants of an adsorbate by finite differences in our DFT code (117 atoms): 231 s on 16 vCPUs (Intel Xeon)."]}